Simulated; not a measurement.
{"formula": "C10H14Cu2N4O8", "space_group": "P-1", "property": "relaxed structure and formation energy", "method": {"name": "r²SCAN+rVV10", "program": "dft", "known_error": "On molecular and organic crystals with hydrogen in our tests, none with a Hubbard U, it put 14 formation energies 0.1 eV per atom below their measured enthalpies, and made volumes 5% too small, on average. Its competing phases and elements may have used any of our builds. Put on one zero, their energies agreed within 0.13 meV per atom in nine of ten, but about one magnetic run in fifty ended in another state."}, "notes": ["DFT took every step of the relaxation. No distortion of lower symmetry was looked for, except any that an order of spins or orbitals brings, so the crystal may be unstable against one.", "The hull is built from a list of measured and predicted phases of these elements, in the same method. Most of those were relaxed by a learned potential and then loosely by DFT, which in a few left the potential's cell as it was.", "The formula unit of a net moment is CuC₅O₄N₂H₇.", "In our tests the cohesive energies of 22 transition metals missed by 0.4 eV per atom on average, and a compound carries its elements' errors in proportion.", "The formation energy leaves out zero-point energy, which matters with so much hydrogen, and in our tests those of compounds rich in N–H bonds lay 0.06 to 0.19 eV per atom below their measured enthalpies.", "An organic compound can lie far above the hull and still keep, since its bonds change only over high barriers.", "The groups are judged by their atoms' distances, and leave out bonds to metals.", "A label such as Cu1 counts that element's sites, in the structure's order.", "The formation energy is relative to fcc Cu, graphite, O₂ molecules, N₂ molecules and H₂ molecules.", "Our list of phases has no other structure of this formula, so none was compared.", "r²SCAN binds monovalent Cu in oxides too weakly against divalent Cu and the metal, by about 0.1 eV for each Cu atom in our test against measurement. So it makes Cu₂O unstable against CuO and Cu, though the real one is stable.", "Without a U, the gap in r²SCAN+rVV10 of a compound with moments on an open d shell can be several times too narrow.", "r²SCAN+rVV10 can choose the wrong magnetic order, or give one to a crystal that really has none."], "caution": "Some of these results are doubtful; see the notes after them.", "values": {"formation_energy_eV_per_atom": -0.469, "energy_above_hull_meV_per_atom": 220, "cohesive_energy_eV_per_atom": 4.68, "band_gap_eV": 1.78, "gap_is_direct": false, "least_direct_gap_eV": 1.87, "density_g_per_cm3": 2.18, "volume_Å3_per_atom": 8.93, "magnetic_order": "ferrimagnetic", "kind_of_order_is_decided_in_this_method": false, "net_moment_μB_per_formula_unit": 0.5, "covalent_groups_of_non_metals_per_formula_unit": {"C2H4N4": 1, "C8H4O4": 1, "OH": 2, "H2O": 2}, "dimensions_of_bonding": 1, "is_polar": false, "nearest_neighbours_Å": {"O–H": 0.97, "N–H": 1.03, "C–H": 1.08, "C–O": 1.26, "C–N": 1.31, "C–C": 1.39, "Cu–O": 1.88}, "neighbours": {"Cu1": "4 O (2 at 1.88 and 2 at 1.97 Å) [CuO₄ square]", "Cu2": "2 O at 1.90 Å and 2 N at 1.96 Å [CuO₂N₂ square, angles 86 to 94°]", "Cu3": "4 O (3 at 1.92 to 1.97 and 1 at 2.29 Å) and 1 N at 1.99 Å [CuO₄N square pyramid]", "C1 and C2": "1 H at 1.08 Å and 2 N at 1.31 to 1.35 Å (N–C–N 109°)", "C3 and C4": "2 O at 1.26 to 1.27 Å (125 to 126° apart) and 1 C at 1.50 Å", "C5 and C6": "3 C at 1.39 to 1.50 Å", "C7, C8, C9 and C10": "1 H at 1.08 to 1.09 Å and 2 C at 1.39 to 1.40 Å (C–C–C 119 to 121°)", "O1 and O3": "1 H at 0.97 to 0.98 Å and 2 Cu at 1.88 to 1.93 Å (Cu–O–Cu 117 to 127°)", "O2 and O7": "1 C at 1.26 Å", "O4 and O5": "1 C at 1.26 to 1.27 Å and 1 Cu at 1.97 Å (C–O–Cu 128 to 130°)", "O6": "2 H at 0.97 and 0.99 Å (109° apart) and 1 Cu at 2.29 Å", "O8": "2 H at 0.98 Å (107° apart)", "N1 and N2": "1 C at 1.31 Å, 1 N at 1.36 Å (C–N–N 108°) and 1 Cu at 1.96 to 1.99 Å", "N3": "2 C at 1.35 Å and 1 N at 1.40 Å", "N4": "2 H at 1.03 Å (108° apart) and 1 N at 1.40 Å", "H1, H7, H11 and H14": "1 O at 0.98 to 0.99 Å, facing 1 O at 1.65 to 1.74 Å (O–H···O 168 to 171°)", "H2": "1 O at 0.97 Å, facing 1 O at 2.15 Å (O–H···O 159°)", "H3, H5, H8, H9, H12 and H13": "1 C at 1.08 to 1.09 Å", "H4 and H10": "1 N at 1.03 Å, facing 1 O at 1.85 to 1.99 Å (N–H···O 168 to 173°)", "H6": "1 O at 0.97 Å, facing 1 N at 2.04 Å (O–H···N 152°)"}, "shortest_distances_of_other_pairs_Å": {"Cu–Cu": 3.24}, "lowest_mixture_of_other_formulas": [{"formula": "NH4HCO3", "space_group": "Pccn", "share_of_atoms": 0.658, "formation_energy_eV_per_atom": -0.965, "structure_is_from": "the Materials Project"}, {"formula": "C", "share_of_atoms": 0.191}, {"formula": "NH4CH2O2N", "space_group": "Ibam", "share_of_atoms": 0.072, "formation_energy_eV_per_atom": -0.731, "structure_is_from": "the Materials Project"}, {"formula": "Cu", "share_of_atoms": 0.053}, {"formula": "N2", "space_group": "P4_2/mnm", "share_of_atoms": 0.026, "formation_energy_eV_per_atom": -0.047, "structure_is_from": "the Materials Project"}], "energy_above_that_mixture_meV_per_atom": 220}, "structure": {"cell": {"a": 6.816, "b": 10.315, "c": 10.348, "alpha": 105.72, "beta": 96.19, "gamma": 100.6}, "sites": [["Cu", "1a", 0, 0, 0], ["Cu", "1g", 0, 0.5, 0.5], ["Cu", "2i", 0.0674, 0.3179, 0.1863], ["C", "2i", 0.1509, 0.7264, 0.3828], ["C", "2i", 0.1669, 0.6124, 0.1761], ["C", "2i", 0.2103, 0.2348, 0.9233], ["C", "2i", 0.2188, 0.025, 0.6553], ["C", "2i", 0.2806, 0.2772, 0.8055], ["C", "2i", 0.2802, 0.1785, 0.6814], ["C", "2i", 0.3432, 0.4173, 0.8169], ["C", "2i", 0.3441, 0.2218, 0.5733], ["C", "2i", 0.4016, 0.4598, 0.7078], ["C", "2i", 0.4018, 0.3613, 0.5855], ["O", "2i", 0.0079, 0.6662, 0.6378], ["O", "2i", 0.034, 0.9671, 0.6379], ["O", "2i", 0.102, 0.1332, 0.1694], ["O", "2i", 0.1845, 0.1078, 0.9143], ["O", "2i", 0.1772, 0.3287, 0.0202], ["O", "2i", 0.2498, 0.734, 0.9404], ["O", "2i", 0.3604, 0.9621, 0.6408], ["O", "2i", 0.4895, 0.7903, 0.7702], ["N", "2i", 0.0974, 0.5944, 0.3702], ["N", "2i", 0.1086, 0.5225, 0.2404], ["N", "2i", 0.1953, 0.7412, 0.2628], ["N", "2i", 0.2487, 0.865, 0.2301], ["H", "2i", 0.0397, 0.0998, 0.239], ["H", "2i", 0.0124, 0.7508, 0.6133], ["H", "2i", 0.1662, 0.8117, 0.4737], ["H", "2i", 0.1498, 0.924, 0.2682], ["H", "2i", 0.1892, 0.5911, 0.0715], ["H", "2i", 0.2714, 0.8034, 0.0287], ["H", "2i", 0.351, 0.765, 0.8866], ["H", "2i", 0.3455, 0.494, 0.9124], ["H", "2i", 0.3474, 0.1449, 0.479], ["H", "2i", 0.3926, 0.9161, 0.2818], ["H", "2i", 0.3645, 0.1695, 0.2051], ["H", "2i", 0.4459, 0.5694, 0.7189], ["H", "2i", 0.4476, 0.3912, 0.4986], ["H", "2i", 0.4299, 0.8462, 0.7211]], "relaxed_in": "r²SCAN+rVV10", "before_relaxation": {"source": "a measured one from the Crystallography Open Database", "space_group": "P-1", "cell": {"a": 7.033, "b": 10.495, "c": 10.724, "alpha": 108.42, "beta": 92.08, "gamma": 102.89}, "sites": [["Cu", "1a", 0, 0, 0], ["Cu", "1g", 0, 0.5, 0.5], ["Cu", "2i", 0.0762, 0.3189, 0.1885], ["C", "2i", 0.1284, 0.728, 0.3849], ["C", "2i", 0.1679, 0.6157, 0.186], ["C", "2i", 0.2126, 0.2381, 0.9263], ["C", "2i", 0.2292, 0.023, 0.6615], ["C", "2i", 0.2857, 0.2782, 0.8105], ["C", "2i", 0.2916, 0.1777, 0.6891], ["C", "2i", 0.3439, 0.4179, 0.8217], ["C", "2i", 0.3558, 0.2198, 0.5836], ["C", "2i", 0.4054, 0.4583, 0.7164], ["C", "2i", 0.4109, 0.3595, 0.5969], ["O", "2i", 0.0068, 0.6633, 0.6404], ["O", "2i", 0.0494, 0.9643, 0.6394], ["O", "2i", 0.1081, 0.1354, 0.1658], ["O", "2i", 0.1726, 0.1109, 0.911], ["O", "2i", 0.1914, 0.3326, 0.0272], ["O", "2i", 0.2261, 0.7538, 0.9434], ["O", "2i", 0.3645, 0.9619, 0.6514], ["O", "2i", 0.489, 0.8032, 0.7821], ["N", "2i", 0.0859, 0.5978, 0.3729], ["N", "2i", 0.1118, 0.5252, 0.2451], ["N", "2i", 0.1819, 0.7437, 0.2702], ["N", "2i", 0.2378, 0.867, 0.2389], ["H", "2i", 0.0458, 0.1064, 0.222], ["H", "2i", 0.0973, 0.7329, 0.642], ["H", "2i", 0.1229, 0.7999, 0.4612], ["H", "2i", 0.1521, 0.9167, 0.2741], ["H", "2i", 0.1943, 0.5947, 0.0984], ["H", "2i", 0.2632, 0.802, 0.0244], ["H", "2i", 0.3271, 0.7589, 0.9023], ["H", "2i", 0.341, 0.4852, 0.9021], ["H", "2i", 0.3617, 0.1536, 0.5032], ["H", "2i", 0.3617, 0.907, 0.278], ["H", "2i", 0.3964, 0.2095, 0.2268], ["H", "2i", 0.4432, 0.5519, 0.7259], ["H", "2i", 0.4515, 0.3863, 0.5254], ["H", "2i", 0.4703, 0.8527, 0.7358]]}}, "measured": ["Measured at an unlisted temperature: a = 7.033 Å, b = 10.495 Å, c = 10.724 Å, α = 108.42°, β = 92.08° and γ = 102.89° (Yang et al., Dalton transactions, 2015; COD 7033450). The relaxed volume is 6.7% smaller. In the measured cell, the relaxed fractional coordinates put every atom but H within 0.29 Å of its measured place, and every H within 0.75 Å. A measured place of H is often rough, above all where it was found with X-rays, which hardly see H and put it too near the atom that it is bonded to."], "notes_on_the_results": {"notes": ["Its volume ends 7% smaller than in the measured structure from which it began. The calculation leaves out thermal and zero-point expansion.", "Through its 4 O, Cu1 shares corners with 2 Cu (Cu–O–Cu 117°). Through its 2 O and 2 N, Cu2 shares corners with 2 Cu (Cu–O–Cu 127°). Through its 4 O and 1 N, Cu3 shares corners with 2 Cu (Cu–O–Cu 117 to 127°). That count leaves out C.", "The strongest bonds, judged by their lengths, form chains and separate H₂O groups, and the shortest contact between those is O–H at 1.65 Å. Between atoms other than H it is O–O at 2.63 Å.", "The magnetic order is undecided, since the lowest states are too close to rank with confidence.", "The band gap runs from the top of the valence bands at the zone-boundary point k = (0, 0, 0.5) in the majority spin to the bottom of the conduction bands at the zone-boundary point k = (0, 0.5, 0) in the other. The least direct gap within one spin lies at the zone-boundary point k = (0, 0, 0.5). Here k is in the reciprocal axes of the conventional cell."]}, "run_times": {"relaxation_and_ground_state": ["The learned potential PET-MAD, first guess at the structure, which DFT may not use (76 atoms): 60 s on 4 vCPUs (AMD EPYC).", "r²SCAN+rVV10 single point, 53 runs: from 11 s (76 atoms, 12 k-points, spin-polarised, light settings) to 49 s (76 atoms, 36 k-points, spin-polarised, light settings) on 16 vCPUs, summing to 19 min.", "r²SCAN+rVV10 relaxation (76 atoms, 36 k-points, spin-polarised, 29 steps): 34 min on 16 vCPUs (AMD EPYC).", "r²SCAN+rVV10 relaxation, 15 runs (spin-polarised): from 15 s (76 atoms, 12 k-points, 2 steps) to 2.5 min (152 atoms, 8 k-points, 17 steps) on 16 vCPUs, summing to 19 min.", "r²SCAN+rVV10 single point, 6 runs (152 atoms, spin-polarised, light settings): from 67 s (6 k-points) to 4.8 min (20 k-points) on 16 vCPUs (AMD EPYC), summing to 15 min.", "r²SCAN+rVV10 single point with band energies, 2 runs (76 atoms, 72 k-points, spin-polarised): 95 s (bands at 60 k-points) and 1.9 min (bands at 78 k-points) on 16 vCPUs (AMD EPYC).", "Together these used 24 vCPU-hours."]}}